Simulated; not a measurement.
{"formula": "MnIn4SnS8", "space_group": "R3m", "property": "phonon spectrum", "method": {"name": "harmonic phonons by finite displacements in r²SCAN", "program": "The DFT code for the forces and phonopy 4.13 for the interpolation, with our own scripts for the force constants and sums", "known_error": "In our tests on crystals that r²SCAN makes magnetic metals, the highest optical frequency at Γ, without any longitudinal shift, was typically 4% from the measured one and at worst 19% (12 crystals), but it gave a stable ferromagnet (hcp Co) a large imaginary mode in two programs."}, "notes": ["The force constants are from frozen waves at 4 distinct wavevectors, on a superlattice that is at least 15 Å across.", "The electrons are smeared by 0.15 eV, which weakens any anomaly that comes from the Fermi surface.", "The sums over the modes are given whether or not the crystal survives to each temperature, and leave out anharmonicity, thermal expansion, the electrons' part and the spins' part.", "The k-points can move a metal's low modes far: in our tests a denser mesh raised one by half in one metal, and made a large imaginary one real in another.", "An instability that the Fermi surface causes between the calculated wavevectors could be missed, as could a weak one to a uniform strain.", "The Debye temperature is that of a Debye spectrum with the same mean frequency, and can lie far from the usual one, which rests on the sound waves.", "The dispersion's lines are in the reciprocal axes of the conventional cell, and run from Γ up to the wave that doubles the primitive cell. A point with * is interpolated, which is least sure for the lowest branches, and can make a real mode imaginary.", "Wavevectors q are in the reciprocal axes of the conventional cell.", "The values leave out spin–orbit coupling.", "The remaining notes are on the crystal's structure and ground state.", "Without a U, r²SCAN can turn an insulating sulfide or selenide with moments into a metal, as r²SCAN did GaV₄S₈ in our tests, though most such metals had no gap in HSE06 either.", "r²SCAN can give a metal moments that are too large, or that the real one lacks, and can choose the wrong order."], "caution": "The crystal's structure or ground state is in some doubt; see the notes after the results.", "structure": {"cell": {"a": 7.693, "c": 18.889}, "sites": [["Mn", "3a", 0, 0, 0], ["In", "3a", 0, 0, 0.3669], ["In", "9b", 0.1572, 0.8428, 0.8292], ["Sn", "3a", 0, 0, 0.5362], ["S", "3a", 0, 0, 0.2329], ["S", "3a", 0, 0, 0.7519], ["S", "9b", 0.1537, 0.8463, 0.0807], ["S", "9b", 0.1816, 0.8184, 0.5836]], "relaxed_in": "r²SCAN", "starting_structure": "a calculated one from the Alexandria database"}, "values": {"has_imaginary_modes": false, "highest_frequency_cm-1": 332, "optical_frequencies_at_gamma_cm-1": [57, 57, 62, 74, 74, 81, 91, 91, 91, 96, 96, 144, 154, 162, 162, 163, 163, 181, 188, 188, 200, 200, 203, 204, 223, 223, 243, 243, 244, 255, 255, 267, 269, 269, 280, 280, 295, 314, 326], "frequencies_at_zone_boundary_cm-1": {"q = (0, 0, 3/2)": [37, 37, 61, 61, 62, 72, 72, 73, 78, 78, 82, 109, 132, 132, 143, 143, 144, 158, 164, 164, 173, 193, 195, 195, 204, 204, 226, 226, 230, 247, 247, 251, 255, 255, 267, 267, 271, 279, 279, 295, 327, 331], "q = (1/2, 0, 1/2)": [40, 48, 52, 55, 59, 74, 76, 78, 86, 87, 91, 108, 118, 119, 120, 145, 149, 161, 173, 183, 185, 198, 202, 203, 207, 210, 213, 213, 221, 228, 241, 256, 259, 263, 267, 270, 274, 276, 290, 296, 323, 330], "q = (0, 1/2, 1)": [41, 52, 55, 59, 67, 71, 84, 86, 88, 88, 92, 106, 107, 110, 139, 141, 149, 162, 166, 174, 193, 199, 203, 205, 218, 220, 221, 226, 232, 235, 236, 252, 259, 264, 266, 266, 269, 270, 280, 293, 319, 331]}, "dispersion_cm-1": {"(ζ, 0, 0)": {"ζ = 0": [0, 0, 0, 57, 57, 62, 74, 74, 81, 91, 91, 91, 96, 96, 144, 154, 162, 162, 163, 163, 181, 188, 188, 200, 200, 203, 204, 223, 223, 243, 243, 244, 255, 255, 267, 269, 269, 280, 280, 295, 314, 326], "ζ = 3/4*": [34, 49, 57, 61, 64, 71, 73, 75, 83, 83, 90, 104, 111, 124, 141, 145, 147, 164, 168, 176, 177, 193, 200, 201, 205, 207, 219, 221, 232, 237, 243, 253, 259, 261, 262, 269, 272, 278, 280, 296, 325, 329], "ζ = 3/2": [41, 52, 55, 59, 67, 71, 84, 86, 88, 88, 92, 106, 107, 110, 139, 141, 149, 162, 166, 174, 193, 199, 203, 205, 218, 220, 221, 226, 232, 235, 236, 252, 259, 264, 266, 266, 269, 270, 280, 293, 319, 331]}, "(ζ, ζ, 0)": {"ζ = 0": [0, 0, 0, 57, 57, 62, 74, 74, 81, 91, 91, 91, 96, 96, 144, 154, 162, 162, 163, 163, 181, 188, 188, 200, 200, 203, 204, 223, 223, 243, 243, 244, 255, 255, 267, 269, 269, 280, 280, 295, 314, 326], "ζ = 1/3*": [42, 51, 57, 65, 66, 68, 74, 80, 87, 89, 98, 107, 108, 121, 123, 145, 148, 167, 173, 179, 193, 194, 200, 201, 208, 214, 218, 226, 228, 234, 241, 255, 256, 263, 267, 269, 271, 273, 288, 294, 320, 331], "ζ = 1/2": [41, 52, 55, 59, 67, 71, 84, 86, 88, 88, 92, 106, 107, 110, 139, 141, 149, 162, 166, 174, 193, 199, 203, 205, 218, 220, 221, 226, 232, 235, 236, 252, 259, 264, 266, 266, 269, 270, 280, 293, 319, 331]}, "(0, 0, ζ)": {"ζ = 0": [0, 0, 0, 57, 57, 62, 74, 74, 81, 91, 91, 91, 96, 96, 144, 154, 162, 162, 163, 163, 181, 188, 188, 200, 200, 203, 204, 223, 223, 243, 243, 244, 255, 255, 267, 269, 269, 280, 280, 295, 314, 326], "ζ = 3/4*": [23, 23, 53, 60, 60, 62, 75, 75, 79, 80, 80, 101, 112, 112, 145, 159, 159, 163, 164, 164, 169, 191, 191, 200, 201, 201, 219, 225, 225, 244, 244, 250, 256, 256, 264, 268, 268, 280, 280, 296, 323, 327], "ζ = 3/2": [37, 37, 61, 61, 62, 72, 72, 73, 78, 78, 82, 109, 132, 132, 143, 143, 144, 158, 164, 164, 173, 193, 195, 195, 204, 204, 226, 226, 230, 247, 247, 251, 255, 255, 267, 267, 271, 279, 279, 295, 327, 331]}}, "density_of_states": {"bin_width_cm-1": 20, "percent_of_modes": [0, 2, 7, 9, 9, 6, 2, 5, 7, 6, 10, 8, 7, 12, 4, 0, 4]}, "mean_frequency_cm-1": 177, "mean_frequency_by_element_cm-1": {"Mn": 145, "In": 110, "Sn": 109, "S": 223}, "debye_temperature_of_the_mean_frequency_K": 340, "widest_gap_cm-1": 17, "branch_groups": [{"branches": 40, "range_cm-1": [0, 297], "kinetic_energy_percent": {"S": 55, "In": 30}}, {"branches": 2, "range_cm-1": [314, 332], "kinetic_energy_percent": {"S": 93}}], "zero_point_energy_meV_per_atom": 32.9, "vibrational_free_energy_meV_per_atom": {"50 K": 32, "100 K": 28, "200 K": 9, "298 K": -21, "600 K": -154, "1000 K": -391}, "vibrational_entropy_J_per_K_mol_atoms": {"50 K": 4.1, "100 K": 11.7, "200 K": 24.5, "298 K": 33.5, "600 K": 50.2, "1000 K": 62.8}, "isochoric_heat_capacity_J_per_K_mol_atoms": {"50 K": 7.1, "100 K": 15.0, "200 K": 21.4, "298 K": 23.2, "600 K": 24.5, "1000 K": 24.8}, "isochoric_specific_heat_at_298_K_J_per_g_K": 0.365, "mean_on_site_force_constant_N_per_m": {"Mn": 77, "In": 111, "Sn": 109, "S": 102}, "rms_displacement_along_one_axis_at_298_K_Å": {"Mn": 0.113, "In": 0.112, "Sn": 0.103, "S": 0.105}, "rms_displacement_along_one_axis_at_0_K_Å": {"Mn": 0.051, "In": 0.042, "Sn": 0.041, "S": 0.053}, "rms_displacement_by_axis_at_298_K_Å": {"Mn": {"c": 0.102, "perpendicular to c": 0.118}, "In": {"c": 0.124, "perpendicular to c": 0.105}, "Sn": {"c": 0.111, "perpendicular to c": 0.099}, "S": {"c": 0.106, "perpendicular to c": 0.104}}}, "ground_state": {"method": "r²SCAN", "program": "dft", "energy_above_hull_meV_per_atom": 64, "magnetic_order": "ferromagnetic", "kind_of_order_is_decided_in_this_method": false}, "notes_on_the_results": {"notes": ["The zone's boundary is listed only where a wave doubles the cell. The softest mode there has 67% of its kinetic energy on In and 24% on S, and moves the atoms mostly perpendicular to c. S moves furthest.", "The forces are those of its calculated ferromagnetic order at 0 K.", "The remaining notes are on the crystal's structure and ground state.", "The crystal's relaxation moved far from the starting structure.", "The magnetic order is undecided, since the orders that were compared may have ended in different structures or states."]}, "run_times": {"this_property": ["r²SCAN single point (14 atoms, 128 k-points, spin-polarised): 50 s on 4 vCPUs (AMD EPYC).", "r²SCAN single point, 83 runs (spin-polarised): from 22 s (14 atoms, 128 k-points) to 85 s (28 atoms, 64 k-points) on 16 vCPUs, summing to 83 min.", "phonopy, phonon spectrum and thermal properties from given force constants (14 atoms): 2 s on 4 vCPUs (AMD EPYC).", "phonopy, phonon density of states from given force constants (14 atoms): 2 s on 4 vCPUs (AMD EPYC).", "phonopy, phonon dispersion from given force constants (14 atoms): 2 s on 4 vCPUs (AMD EPYC).", "Together these used 22 vCPU-hours."]}}